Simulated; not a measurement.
{"formula": "BiGa2S4", "space_group": "P4/nnc", "property": "point defect", "of": {"defect": "S vacancy"}, "method": {"name": "DD-RSH-CAM supercell at one k-point, with the atoms held where r²SCAN left them after a search in PBEsol, and corrected for its size", "program": "VASP 6.6.1, with our DFT code for the band gap and the permittivities, and pydefect 0.10.1 for the correction", "known_error": "Seven anion vacancies' levels were 0.2 eV from measured ones on average."}, "notes": ["Charges from +2 to −2 were calculated, in a supercell of 56 atoms whose images lie 10.7 Å apart. There, at one mean-value k-point, away from Γ, VASP relaxed 16 defect structures with PBEsol, and then, with r²SCAN, the best at each charge that the defect held. A relaxation stops, often at its first step in the second functional, once it is predicted to gain under 4 meV more in the first or 8 meV in the second, and that gain is counted. One that runs out of steps may have up to 50 meV left. The size correction (after Kumagai and Oba) uses a static permittivity of 9.1 to 17.3 by axis.", "Only the nearest neighbours are listed, so longer bonds may be left out.", "The remaining notes are on the crystal's structure and ground state.", "Without spin–orbit coupling, the gap in r²SCAN of a compound of Pb, Bi or Po can be far wider than the real one, as it is in PbTe and Bi₂Te₃.", "With spin–orbit coupling a gap in r²SCAN is usually too narrow, so it needn't be nearer the real one than the gap without."], "caution": "Some of these results are doubtful; see the notes after them.", "structure": {"origin_choice": 2, "cell": {"a": 7.594, "c": 12.113}, "sites": [["Bi", "4e", 0.25, 0.25, 0.1201], ["Ga", "4c", 0.25, 0.75, 0.75], ["Ga", "4d", 0.25, 0.75, 0], ["S", "16k", 0.0891, 0.5903, 0.6252]], "relaxed_in": "r²SCAN", "starting_structure": "a calculated one from the Materials Project"}, "values": {"host_band_gap_eV": 3.66, "stable_charges": null, "transition_levels": [{"charges": "+2/0", "above_valence_band_eV": 1.69, "below_conduction_band_eV": 1.97}, {"charges": "0/-2", "above_valence_band_eV": 2.6, "below_conduction_band_eV": 1.07}]}, "ground_state": {"method": "r²SCAN", "program": "our DFT code", "energy_above_hull_meV_per_atom": 0, "magnetic_order": "none"}, "notes_on_the_results": {"notes": ["VASP then ran DD-RSH-CAM on five of the defect's structures and on the perfect cell, with the atoms held. Those are the states that were stable in r²SCAN or might become so, and the hybrid hasn't tested any other charge. The valence-band top is the perfect cell's highest level, moved by r²SCAN's step from its k-point to the true top, and the gap of 3.7 eV is DD-RSH-CAM's by our DFT code. These values leave out spin–orbit coupling, which narrows the ground state's gap by 0.84 eV. DD-RSH-CAM's share of exact exchange falls from 100% at short range to 16% at long range, which is the inverse of the crystal's electronic permittivity, and is half way between at 0.4 Å.", "The study in r²SCAN has these doubts. A separate search, for the crystal's doping limits, found this defect lower, with a formation energy at the valence-band top of 12.26 eV at a charge of −4. So which charges are stable isn't settled, nor is any level or energy that this undercuts. The hybrid ran only on its structures, so a level beside a charge of −4 isn't settled here either.", "As the Fermi level rises through the gap, the defect's charge seems to go from +2 to 0, then −2. (+2/0) lies 1.69 eV above the valence-band top and 1.97 eV below the conduction-band bottom. It takes more than one electron at once (negative U), and there the charge +1 lies 0.29 eV higher. (0/−2) lies 2.60 eV above the valence-band top and 1.07 eV below the conduction-band bottom. It takes more than one electron at once, but there the charge −1 lies 0.03 eV higher, so near that a negative U isn't shown.", "Counting from the valence-band top, the study from r²SCAN's energies, in HSE06's gap of 3.3 eV, has (+2/0) at 1.33 eV; (0/−2) at 2.26 eV. That puts (+2/0) 1.96 eV and (0/−2) 1.03 eV below HSE06's conduction-band bottom.", "At a charge of 0, one Ga atom nearby moves 1.3 Å away from the site, and then has 4 S at 2.19 to 2.59 Å, while one other Ga atom moves 0.7 Å towards the site. At a charge of −2, its 2 nearest Ga (at first 2.29 Å away) move by 0.1 to 0.4 Å inwards. At a charge of +2, one Ga atom nearby moves 1.3 Å away from the site, and then has 4 S at 2.23 to 2.60 Å, while one other Ga atom moves 1.2 Å away from the site."]}, "run_times": {"this_property": ["Our DFT code, r²SCAN DFPT permittivity and Born charges with their ground state (28 atoms, 18 k-points, further k-points of its own for the field's response): 43 s on 16 vCPUs (AMD EPYC).", "Our DFT code, RPA@r²SCAN dielectric matrix at one q-point with its ground state (28 atoms, 1 k-point, 2,914 empty bands, 100 eV screening cutoff): 1.9 min on 16 vCPUs (AMD EPYC).", "Our DFT code, DD-RSH-CAM single point (28 atoms, 18 k-points): 2.0 min on 32 vCPUs (AMD EPYC).", "Our DFT code, DD-RSH-CAM's screened stand-in single point with band energies (28 atoms, 18 k-points, bands at 4 k-points): 3.9 min on 32 vCPUs (AMD EPYC).", "Our DFT code, r²SCAN single point (28 atoms, 18 k-points): 13 s on 4 vCPUs (Intel Xeon 6975P-C).", "Our DFT code, HSE06 single point with band energies (28 atoms, 18 k-points, bands at 4 k-points): 2.9 min on 32 vCPUs (AMD EPYC).", "Our DFT code, r²SCAN single point with band energies (28 atoms, 32 k-points, bands at 4 k-points): 20 s on 4 vCPUs (Intel Xeon 6975P-C).", "Our DFT code, r²SCAN DFPT Γ-point phonons, permittivity and Born charges with their ground state (28 atoms, 18 k-points, further k-points of its own for the field's response): 98 s on 16 vCPUs (AMD EPYC).", "pydefect, finite-size charge corrections, 20 runs: 2 to 4 s each on 4 vCPUs, summing to 51 s.", "Its runs, timed or not, include those on the perfect crystal, and the semilocal search for the defect's structures."]}}